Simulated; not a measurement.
{"conductor": "Mo (bcc)", "grain_boundary": "asymmetric 33.6° boundary (-2 -13 5)/(-3 -3 2) (Σ33)", "guest": "C", "series": ["One C atom in each repeat of the asymmetric 33.6° boundary (-2 -13 5)/(-3 -3 2) (Σ33) of Mo (bcc)"], "method_of_the_energies": "Plane-wave PAW DFT in our DFT code, at 0 K, without vibrations or spin–orbit coupling. The periodic cell has 282 atoms, and two boundaries about 16 Å apart, which an inversion makes alike. r²SCAN relaxed its atoms (to 0.015 eV/Å, on a coarser mesh, and without the program's test for saddles) and its third vector. The energies are single points on a mesh of 16 k-points in the whole zone, in a single layer along the normal, with a Gaussian smearing of 0.15 eV extrapolated to none, and with the search for lower electronic states on. Those in PBEsol and RPBE are on r²SCAN's structures, scaled evenly to each method's own bulk volume. The plane waves fade out smoothly around 540 eV in r²SCAN, 510 eV in PBEsol and 510 eV in RPBE. The segregation energy is the cost of moving the guest to the boundary from the perfect crystal, so a negative one favours the boundary. In the perfect crystal the guest has the lowest of 2 forms that r²SCAN relaxed, in holes that a learned potential proposed or in an atom's place. That cell is fixed, and has 144 sites and 64 k-points. Any of the host's atoms that are gained or lost count at the bulk's energy. The clean boundary has the same cutoffs and k-points.", "method_of_the_resistance": "Landauer transmission at zero bias between two semi-infinite perfect crystals, from plane-wave PAW DFT in our DFT code, in r²SCAN, PBEsol and LAK (the meta-GGA of Lebeda, Aschebrock and Kümmel), all on one structure. The junction's potential comes from a slab of 407 atoms, with about 15 Å or more of each crystal, k-points that span 38 Å or more, a Gaussian smearing of 0.1 eV and no search for lower electronic states. Each crystal's potential comes from a bulk run of its own. The plane waves fade out smoothly around 540 eV in r²SCAN, 510 eV in PBEsol and 570 eV in LAK. The conductance per area, G, is averaged over the electrons' energies at 300 K, with the atoms at rest, and is summed over 42 inequivalent k-points in r²SCAN, on a fixed mesh of 10×8. With G₁ and G₂ the perfect crystals' ballistic conductances, the specific resistance is 1/G − (1/G₁ + 1/G₂)/2, a formula that takes the arriving electrons' directions to be randomised. 1 fΩ m² is 10⁻¹⁵ Ω m². The junction is one boundary of the periodic cell, cut midway to the next on each side, and not relaxed again. The program's second, refined self-consistent run was left out.", "structure_found_by": "The clean boundary is the lowest that r²SCAN relaxed after a search on learned potentials. The learned potential PET-MAD relaxed one C atom in each of 231 of the boundary's holes, which gave 76 unlike sites that lie within 4 Å of its plane and beside a disturbed atom. This series takes that potential's three lowest, and others spread evenly over its ranks. This one was number 64 from the lowest, and r²SCAN relaxed it, with no annealing. The guests repeat with the cell.", "tests": "For three lone O and C atoms at such boundaries in Ru and Cu, finer meshes at the boundary changed the segregation energy by at most 0.025 eV (2.5%). A finer sum over k-points, with 15 Å of each crystal in place of 11, changed the added resistance by at most 3% of itself. Thicker grains weren't tested with a guest. Without one, grains about 1.7 times as thick changed the resistance by 7% in MoSi2, by 4% in Cu and by under 2% in seven other conductors. On 15 ordered grain boundaries in 11 conductors, 25 Å of each crystal in the slab changed the resistance by at most 0.5%. As a second code, SIESTA with TBtrans repeated 21 of our smaller general boundaries and faults in PBEsol, on the same structures and by the same formula. Of those, 9 had guests, and all were drawn at random. Our DFT code's whole resistance differed from SIESTA's by a median 0.9%, and by at most 19%.", "lab_check": "We found no usable measurement of what a known amount of an impurity adds to a boundary's resistance. On elemental metals' clean boundaries this method missed its lab check, as in earlier studies, since real polycrystals resisted up to several times as much. These energies haven't been compared with measurements.", "geometry": {"chosen": "At random, from the boundaries with unlike planes on the two sides that fit a small periodic cell, are turned by over 15° and lie over 10° from a symmetric one, leaving out those near Σ3 to Σ11. It stands for a general boundary, but isn't a draw from a real film's.", "lower grain": {"plane": "(-2 -13 5)", "along_x": "[-1 -1 -3]"}, "upper grain": {"plane": "(-3 -3 2)", "along_x": "[-1 -1 -3]"}, "disorientation_deg": 33.6, "that_smallest_equivalent_rotation's_axis_from_the_boundary's_normal_deg": 90, "sigma": 33, "largest_strain_of_either_grain_in_the_plane_percent": 0.0, "r²SCAN_lattice_constants_A": [3.151, 3.151, 3.151]}, "guests_per_nm2": 0.72, "segregation_energy_eV": {"r²SCAN": -0.2, "PBEsol": -0.23, "RPBE": -0.21}, "resistance": {"r²SCAN": {"specific_resistance_fOhm_m2": 0.919, "conductance_per_fOhm_m2": 0.5739, "perfect_crystal's_ballistic_conductance_per_fOhm_m2": {"lower grain": 1.22, "upper grain": 1.21}, "percent_of_channels_reflected": {"lower grain": 53.1, "upper grain": 52.4}, "percent_that_must_reflect_for_want_of_a_channel_at_the_same_wavevector_of_this_cell": {"lower grain": 6.0, "upper grain": 4.0}, "change_in_the_resistance_on_every_other_k_point_percent": 1.6}, "PBEsol": {"specific_resistance_fOhm_m2": 0.885, "conductance_per_fOhm_m2": 0.5947, "perfect_crystal's_ballistic_conductance_per_fOhm_m2": {"lower grain": 1.27, "upper grain": 1.24}, "percent_of_channels_reflected": {"lower grain": 53.0, "upper grain": 52.2}, "percent_that_must_reflect_for_want_of_a_channel_at_the_same_wavevector_of_this_cell": {"lower grain": 5.0, "upper grain": 4.0}, "change_in_the_resistance_on_every_other_k_point_percent": 1.7}, "LAK": {"specific_resistance_fOhm_m2": 0.973, "conductance_per_fOhm_m2": 0.5478, "perfect_crystal's_ballistic_conductance_per_fOhm_m2": {"lower grain": 1.18, "upper grain": 1.17}, "percent_of_channels_reflected": {"lower grain": 53.5, "upper grain": 53.0}, "percent_that_must_reflect_for_want_of_a_channel_at_the_same_wavevector_of_this_cell": {"lower grain": 6.0, "upper grain": 5.0}, "change_in_the_resistance_on_every_other_k_point_percent": 0.9}}, "its_range_across_methods_as_percent_of_their_mean": 9.5, "resistivity_that_one_such_boundary_across_a_line_every_10_nm_would_add_uOhm_cm": {"r²SCAN": 9.19, "PBEsol": 8.85, "LAK": 9.73}, "the_clean_boundary": {"r²SCAN_energy_J_m2": 2.08, "specific_resistance_fOhm_m2": {"r²SCAN": 0.838, "PBEsol": 0.813, "LAK": 0.886}}, "added_resistance": {"fOhm_m2": {"r²SCAN": 0.081, "PBEsol": 0.072, "LAK": 0.086}, "as_percent_of_the_clean": {"r²SCAN": 9.6, "PBEsol": 8.8, "LAK": 9.7}, "agreement": "Every method has the resistance rise.", "fOhm_m2_on_every_other_k_point": {"r²SCAN": 0.084, "PBEsol": 0.077, "LAK": 0.085}}, "the_boundary": {"about": "In r²SCAN, against the perfect crystal with as many atoms. An atom is disturbed if its dozen or so nearest neighbours lie, as a root mean square, over 0.27 Å from their places on either side. Those counts, the distances and the holes are of the host's atoms alone. A guest's neighbours reach to 1.25 times its shortest bond to another element, allowing for the atoms' sizes.", "guests": [{"height_over_the_boundary's_plane_A": -3.0, "neighbours_A": [["Mo", 1.98], ["Mo", 1.99], ["Mo", 2.15], ["Mo", 2.15], ["Mo", 2.17], ["Mo", 2.25]], "Voronoi_volume_A3": 9.5, "Bader_charge_e": -1.52}], "the_guest_in_the_bulk": {"sort": "an added atom", "neighbours_A": [["Mo", 1.95], ["Mo", 1.95], ["Mo", 2.18], ["Mo", 2.18], ["Mo", 2.18], ["Mo", 2.18]], "Voronoi_volume_A3": 9.2, "Bader_charge_e": -1.56}, "farthest_that_a_host_atom_moved_A": 0.54, "with_the_guests": {"repeat's_area_A2": 139.7, "excess_volume_A3_per_A2": 0.31, "disturbed_atoms_per_nm2": 32.9, "thickness_of_their_layer_A": 7.5, "change_in_pairs_within_3.8_A_per_nm2": {"Mo–Mo": -10.7}, "shortest_distances_A": {"Mo–Mo": {"here": 2.4, "in_the_bulk": 2.73}}, "roomiest_hole's_distance_to_its_atoms_A": {"here": 2.14, "in_the_bulk": 1.76}}, "clean": {"repeat's_area_A2": 139.7, "excess_volume_A3_per_A2": 0.24, "disturbed_atoms_per_nm2": 31.5, "thickness_of_their_layer_A": 5.3, "change_in_pairs_within_3.8_A_per_nm2": {"Mo–Mo": -8.6}, "shortest_distances_A": {"Mo–Mo": {"here": 2.5, "in_the_bulk": 2.73}}, "roomiest_hole's_distance_to_its_atoms_A": {"here": 2.09, "in_the_bulk": 1.76}}}, "structure": {"repeat_in_the_plane_A": [[10.4499, 0.0, 0.0], [0.0, 13.3676, 0.0]], "lower_crystal": {"fills_the_heights_below_A": 0.0, "vectors_A": [[-5.225, 0.0, 0.0], [0.0, -13.3676, 0.0], [0.475, 5.1985, 0.2239]], "atoms_A": [["Mo", 2.375, 4.085, -0.112]]}, "atoms_between_A": [["Mo", 8.079, 9.28, 0.108], ["Mo", 2.846, 9.274, 0.118], ["Mo", 8.556, 1.112, 0.332], ["Mo", 3.32, 1.12, 0.344], ["Mo", 3.799, 6.313, 0.565], ["Mo", 9.027, 6.318, 0.566], ["Mo", 9.506, 11.506, 0.782], ["Mo", 4.27, 11.505, 0.792], ["Mo", 4.742, 3.349, 1.004], ["Mo", 9.981, 3.347, 1.011], ["Mo", 0.001, 8.539, 1.232], ["Mo", 5.229, 8.535, 1.235], ["Mo", 5.684, 0.361, 1.409], ["Mo", 0.476, 0.377, 1.464], ["Mo", 6.178, 5.574, 1.684], ["Mo", 0.954, 5.572, 1.69], ["Mo", 6.651, 10.763, 1.914], ["Mo", 1.422, 10.77, 1.923], ["Mo", 7.129, 2.624, 2.086], ["Mo", 1.885, 2.613, 2.148], ["Mo", 2.376, 7.796, 2.353], ["Mo", 7.606, 7.793, 2.356], ["Mo", 8.1, 12.975, 2.556], ["Mo", 2.844, 13.001, 2.584], ["Mo", 8.562, 4.827, 2.805], ["Mo", 3.33, 4.834, 2.815], ["Mo", 9.024, 10.023, 3.029], ["Mo", 3.793, 10.022, 3.033], ["Mo", 4.233, 1.877, 3.248], ["Mo", 9.506, 1.862, 3.262], ["Mo", 4.757, 7.049, 3.487], ["Mo", 9.977, 7.048, 3.493], ["Mo", 5.195, 12.216, 3.682], ["Mo", -0.003, 12.259, 3.708], ["Mo", 5.71, 4.091, 3.931], ["Mo", 0.481, 4.087, 3.969], ["Mo", 6.569, 1.059, 4.094], ["Mo", 0.949, 9.286, 4.145], ["Mo", 6.181, 9.274, 4.149], ["Mo", 1.408, 1.127, 4.381], ["Mo", 1.906, 6.298, 4.595], ["Mo", 7.137, 6.283, 4.598], ["Mo", 7.593, 11.518, 4.845], ["Mo", 2.366, 11.518, 4.86], ["Mo", 8.07, 3.334, 5.023], ["Mo", 2.87, 3.378, 5.073], ["Mo", 3.334, 8.546, 5.253], ["Mo", 8.557, 8.554, 5.259], ["Mo", 3.809, 0.386, 5.489], ["Mo", 8.991, 0.44, 5.565], ["Mo", 4.306, 5.531, 5.72], ["Mo", 9.515, 5.527, 5.731], ["Mo", 9.916, 10.78, 5.929], ["Mo", 4.709, 10.754, 5.936], ["C", 7.152, 1.495, 5.948], ["Mo", 5.308, 2.608, 6.199], ["Mo", 0.036, 2.654, 6.255], ["Mo", 0.484, 7.838, 6.365], ["Mo", 5.717, 7.828, 6.379], ["Mo", 6.18, 13.041, 6.558], ["Mo", 0.952, 13.022, 6.573], ["Mo", 1.505, 4.821, 6.94], ["Mo", 6.735, 4.8, 6.973], ["Mo", 7.115, 9.986, 7.051], ["Mo", 1.894, 9.975, 7.051], ["Mo", 2.48, 1.975, 7.227], ["Mo", 2.886, 7.099, 7.384], ["Mo", 8.113, 7.094, 7.394], ["Mo", 7.888, 2.374, 7.557], ["Mo", 3.246, 12.434, 7.806], ["Mo", 8.471, 12.466, 7.871], ["Mo", 3.902, 4.079, 8.199], ["Mo", 9.441, 9.149, 8.281], ["Mo", 4.228, 9.139, 8.289], ["Mo", 5.115, 1.111, 8.445], ["Mo", 10.419, 1.102, 8.45], ["Mo", 5.341, 6.317, 8.469], ["Mo", 0.14, 6.392, 8.484], ["Mo", 0.277, 11.445, 8.621], ["Mo", 5.501, 11.451, 8.629], ["Mo", 9.384, 4.132, 8.7], ["Mo", 2.672, 6.125, 9.692], ["Mo", 7.889, 6.15, 9.713], ["Mo", 2.745, 1.698, 9.725], ["Mo", 2.774, 10.724, 9.757], ["Mo", 7.993, 10.718, 9.761], ["Mo", 7.964, 1.675, 9.847], ["Mo", 6.603, 8.478, 10.028], ["Mo", 1.392, 8.493, 10.063], ["Mo", 6.498, 3.883, 10.083], ["Mo", 1.315, 3.903, 10.092], ["Mo", 1.45, 12.923, 10.404], ["Mo", 6.653, 12.906, 10.415], ["Mo", 5.091, 6.159, 10.984], ["Mo", 10.329, 6.18, 11.006], ["Mo", 5.137, 1.757, 11.011], ["Mo", 10.389, 1.766, 11.019], ["Mo", 10.388, 10.586, 11.038], ["Mo", 5.158, 10.584, 11.043], ["Mo", 3.716, 8.385, 11.538], ["Mo", 8.941, 8.382, 11.539], ["Mo", 3.684, 3.933, 11.568], ["Mo", 8.919, 3.942, 11.576], ["Mo", 3.779, 12.871, 11.6], ["Mo", 9.019, 12.863, 11.601], ["Mo", 2.255, 6.181, 12.273], ["Mo", 7.474, 6.18, 12.275], ["Mo", 2.292, 1.747, 12.33], ["Mo", 7.53, 10.62, 12.346], ["Mo", 2.308, 10.624, 12.346], ["Mo", 7.51, 1.747, 12.366], ["Mo", 6.093, 8.39, 12.918], ["Mo", 0.872, 8.398, 12.924], ["Mo", 6.083, 3.961, 12.934], ["Mo", 0.865, 3.966, 12.938], ["Mo", 0.887, 12.867, 12.995], ["Mo", 6.109, 12.863, 13.001], ["Mo", 4.644, 6.177, 13.613], ["Mo", 9.869, 6.173, 13.618], ["Mo", 4.655, 1.734, 13.644], ["Mo", 9.887, 1.737, 13.65], ["Mo", 9.895, 10.62, 13.653], ["Mo", 4.668, 10.619, 13.654], ["Mo", 8.466, 8.394, 14.276], ["Mo", 3.243, 8.394, 14.277], ["Mo", 3.239, 3.961, 14.287], ["Mo", 8.466, 3.962, 14.29], ["Mo", 3.257, 12.866, 14.311], ["Mo", 8.487, 12.863, 14.313], ["Mo", 7.027, 6.179, 14.956], ["Mo", 1.804, 6.179, 14.958], ["Mo", 1.82, 10.625, 14.981], ["Mo", 7.046, 10.624, 14.982], ["Mo", 1.815, 1.727, 14.988], ["Mo", 7.04, 1.726, 14.994], ["Mo", 5.615, 3.952, 15.631], ["Mo", 0.391, 8.403, 15.634], ["Mo", 5.614, 8.403, 15.635], ["Mo", 0.395, 3.95, 15.639], ["Mo", 5.63, 12.854, 15.661], ["Mo", 0.407, 12.857, 15.663]], "upper_crystal": {"fills_the_heights_above_A": 15.984, "vectors_A": [[0.0, -4.4559, 0.0], [5.225, 0.0, 0.0], [-1.425, 2.2279, 0.6717]], "atoms_A": [["Mo", 10.841, 12.861, 15.648]]}}, "run_times": ["relaxations of the guest in the boundary's holes, on the learned potential PET-MAD (282 atoms): 467 s on 32 vCPUs (Intel Xeon).", "r²SCAN relaxation of the boundary with its guest, in our DFT code (282 atoms): 38 s on one H200.", "r²SCAN single points of the grains' perfect crystals, in our DFT code, 2 runs (1 atoms): 9 to 13 s each on one H200.", "r²SCAN relaxation of the clean boundary, in our DFT code (280 atoms): 13 s on one H200.", "relaxations of the guest in the perfect crystal's holes, on the learned potential PET-MAD (145 atoms): 44 s on 32 vCPUs (AMD EPYC).", "r²SCAN relaxation of the guest in the perfect crystal, in our DFT code, 2 runs (144 to 145 atoms): 14 to 24 s each on one H200.", "r²SCAN single point of the perfect supercell, in our DFT code, 2 runs (144 atoms): 8 to 79 s each on one H200.", "r²SCAN single point of the guest in the perfect crystal, in our DFT code (145 atoms): 89 s on one H200.", "PBEsol relaxation of the bulk, in our DFT code (1 atoms): 7 s on 16 vCPUs (AMD EPYC).", "PBEsol single point of the guest in the perfect crystal, in our DFT code (145 atoms): 55 s on one H200.", "PBEsol single point of the perfect supercell, in our DFT code (144 atoms): 38 s on one H200.", "RPBE relaxation of the bulk, in our DFT code (1 atoms): 9 s on 16 vCPUs (AMD EPYC).", "RPBE single point of the guest in the perfect crystal, in our DFT code (145 atoms): 60 s on one H100.", "RPBE single point of the perfect supercell, in our DFT code (144 atoms): 38 s on one H200.", "r²SCAN single point of the bicrystal with its guests, in our DFT code (282 atoms): 164 s on one H200.", "PBEsol single point of the bicrystal with its guests, in our DFT code (282 atoms): 87 s on one H200.", "PBEsol single points of the grains' perfect crystals, in our DFT code (1 atoms): 11 s on one H200.", "RPBE single point of the bicrystal with its guests, in our DFT code (282 atoms): 91 s on one H200.", "RPBE single points of the grains' perfect crystals, in our DFT code (1 atoms): 14 s on one H200.", "r²SCAN single point of the bicrystal, in our DFT code (280 atoms): 155 s on one H200.", "PBEsol single point of the bicrystal, in our DFT code (280 atoms): 84 s on one H200.", "RPBE single point of the bicrystal, in our DFT code (280 atoms): 87 s on one H200.", "r²SCAN transmission in our DFT code, 2 runs (406 to 407 atoms): 481 to 482 s each on one H200.", "PBEsol transmission in our DFT code, 2 runs (406 to 407 atoms): 444 to 452 s each on one H200.", "LAK transmission in our DFT code, 2 runs (406 to 407 atoms): 528 to 534 s each on one H200.", "r²SCAN relaxation of the boundary with its guests taken out again, in our DFT code (280 atoms): 28 s on one H200."]}